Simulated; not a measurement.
{"pair": "Sr–Pt", "atomic_numbers": [38, 78], "series": ["Short-range repulsion between Sr and another atom", "Short-range repulsion between Pt and another atom"], "about": "The energy of two neutral atoms as they're pushed together, over that of the separate atoms in the same method. It sets how an ion scatters and slows in plasma etching, sputtering and implantation. Each value is that of the lowest electronic state found with the nuclei at rest. A real collision can be too fast to stay in that state, and can eject electrons, and in a solid the neighbours change the last few eV.", "method": "All-electron calculations in PySCF, spin-unrestricted, with scalar relativity (spin-free X2C), Gaussian nuclei, density fitting and no spin–orbit coupling. The basis is Dyall's uncontracted all-electron triple-zeta one, to which we added even-tempered diffuse functions, and d and f functions in its gaps. It has no counterpoise correction. Of the functionals, r²SCAN is the main one, and only ωB97M-V has a term for dispersion.", "search": "At each distance r²SCAN searched the spins and the numbers of filled σ, π, δ and φ orbitals, in the like double-zeta basis, with real orbitals and the symmetry C2v. It moved one electron at a time, tried the neighbouring distances' configurations and orbitals, and tried opposite spins on the two atoms. The other methods ranked up to twelve of its configurations within 2 eV of its lowest, in that basis. Its own lowest few and each of theirs were then run in the triple-zeta basis, where each method gives its lowest. They all start from r²SCAN's orbitals, so they can miss a state that it puts higher or lacks, as where Hartree–Fock would part the two spins further, or slide into another of the same symmetry. No solution's stability was tested, so one may be a saddle point, and too high. For each free atom, up to eight within 2 eV were run in every method. A d-block atom was also run from every high-spin filling of its s and d orbitals, and of their hybrids. Under about 100 eV, Hartree–Fock then made a like search of its own for the pair, and gives the lower of its two results. MP2 and CCSD(T) weren't run on that search's states.", "formulas": "ZBL, Kr–C and Molière aren't calculations of this pair. They're the general screened Coulomb formulas that simulators of sputtering and implantation use, with the last two on Firsov's screening length, as in SDTrimSP's manual (Mutzke et al., report IPP 2019-02).", "numerical_checks": "A sample of 89 pairs was searched again, about twice as widely. Atoms with open d shells are the hardest to search, and there is one such atom in 39 of those pairs, and two in 14. Of the sample's 1845 distances, the second search was over 0.05 eV lower at 5 (at worst by 0.08 eV, for Mg–La at 2.2 Å, or 4% of its energy of 2.11 eV), and the first at 4 (at worst by 0.12 eV, for Br–Zr at 2 Å, or 7.1% of its energy of -1.67 eV). At 24 test geometries of 12 pairs, a much finer grid, exact integrals on the same density, and dropping fewer nearly dependent functions each moved r²SCAN's repulsion by at most 0.004 eV, and at most 0.7%.", "lab_check": "This sort of pair hasn't been checked against measurements, which we have only for pairs of noble gases. Pairs of noble gases missed our check against 26 curves of 14 pairs, which were fitted to the scattering of fast beams between 1954 and 1974, and mostly come from one review (Leonas, Sov. Phys. Usp. 15, 266 (1973)). At the middles of those curves, from 0.4 to 78 eV, r²SCAN's closest approach is off by a mean 5.4% (the mark was 5%, the signed mean is +3.7% and the worst 13%), CCSD(T)'s by 5.4% and the ZBL formula's by 9.7%. In its changes between pairs, of a mean 0.61 Å, r²SCAN is off by 21% (the mark was a third), with the right sign in 219 of the 222 over 0.1 Å.", "doubts": ["All the methods lack spin–orbit coupling, which is strong in Pt. In rough tests of six pairs with W, Pt, Pb or Bi (smeared r²SCAN without spin, in the double-zeta basis), it raised the repulsion by 8 to 48% at 2 to 5 eV, and moved it by up to 5% near 35 eV, and by at most 0.6% over 200 eV. So the last few eV are probably too low, and the free atom's spin needn't be the real one's."], "free_atoms_in_r²SCAN": {"Sr": {"spin": 0, "highest_filled_level_eV": -3.58}, "Pt": {"spin": 2, "highest_filled_level_eV": -5.53}}, "energies_eV": [{"distance_Å": 0.35, "r²SCAN": 10039.7, "LDA": 10017.0, "PBE0": 10034.4, "ωB97M-V": 10040.1, "Hartree–Fock": 10051.3, "ZBL": 10922.3, "Kr–C": 9793.8, "Molière": 11210.4}, {"distance_Å": 0.4, "r²SCAN": 6916.0, "LDA": 6897.0, "PBE0": 6912.2, "ωB97M-V": 6916.9, "Hartree–Fock": 6928.0, "ZBL": 7508.0, "Kr–C": 6665.8, "Molière": 7982.0}, {"distance_Å": 0.45, "r²SCAN": 4861.7, "LDA": 4845.4, "PBE0": 4858.5, "ωB97M-V": 4862.3, "Hartree–Fock": 4871.8, "ZBL": 5307.6, "Kr–C": 4660.6, "Molière": 5802.5}, {"distance_Å": 0.5, "r²SCAN": 3445.6, "LDA": 3432.9, "PBE0": 3443.0, "ωB97M-V": 3446.1, "Hartree–Fock": 3451.5, "ZBL": 3838.1, "Kr–C": 3331.8, "Molière": 4282.9}, {"distance_Å": 0.6, "r²SCAN": 1841.9, "LDA": 1833.1, "PBE0": 1840.7, "ωB97M-V": 1842.7, "Hartree–Fock": 1846.6, "ZBL": 2115.5, "Kr–C": 1795.2, "Molière": 2410.3}, {"distance_Å": 0.7, "r²SCAN": 1065.8, "LDA": 1059.0, "PBE0": 1065.3, "ωB97M-V": 1066.9, "Hartree–Fock": 1071.2, "ZBL": 1229.2, "Kr–C": 1020.1, "Molière": 1398.3}, {"distance_Å": 0.8, "r²SCAN": 640.1, "LDA": 634.4, "PBE0": 639.7, "ωB97M-V": 640.9, "Hartree–Fock": 645.6, "ZBL": 742.9, "Kr–C": 602.1, "Molière": 828.6}, {"distance_Å": 0.9, "r²SCAN": 387.8, "LDA": 383.3, "PBE0": 387.7, "ωB97M-V": 388.7, "Hartree–Fock": 392.9, "ZBL": 463.2, "Kr–C": 365.2, "Molière": 498.9}, {"distance_Å": 1.0, "r²SCAN": 237.1, "LDA": 233.6, "PBE0": 237.1, "ωB97M-V": 238.0, "Hartree–Fock": 241.7, "ZBL": 296.6, "Kr–C": 226.1, "Molière": 304.2}, {"distance_Å": 1.1, "r²SCAN": 146.6, "LDA": 143.8, "PBE0": 146.7, "ωB97M-V": 147.5, "Hartree–Fock": 150.9, "ZBL": 194.3, "Kr–C": 142.0, "Molière": 187.3}, {"distance_Å": 1.2, "r²SCAN": 91.11, "LDA": 88.76, "PBE0": 91.35, "ωB97M-V": 92.1, "Hartree–Fock": 95.34, "ZBL": 129.9, "Kr–C": 90.27, "Molière": 116.3}, {"distance_Å": 1.3, "r²SCAN": 56.37, "LDA": 54.32, "PBE0": 56.68, "ωB97M-V": 57.42, "Hartree–Fock": 60.62, "ZBL": 88.56, "Kr–C": 57.89, "Molière": 72.76}, {"distance_Å": 1.4, "r²SCAN": 34.25, "LDA": 32.41, "PBE0": 34.63, "ωB97M-V": 35.38, "Hartree–Fock": 38.56, "ZBL": 61.39, "Kr–C": 37.39, "Molière": 45.77}, {"distance_Å": 1.5, "r²SCAN": 20.06, "LDA": 18.4, "PBE0": 20.52, "ωB97M-V": 21.27, "Hartree–Fock": 24.36, "ZBL": 43.21, "Kr–C": 24.29, "Molière": 28.94}, {"distance_Å": 1.6, "r²SCAN": 10.96, "LDA": 9.44, "PBE0": 11.49, "ωB97M-V": 12.25, "Hartree–Fock": 15.23, "ZBL": 30.85, "Kr–C": 15.86, "Molière": 18.38}, {"distance_Å": 1.8, "r²SCAN": 1.423, "LDA": 0.122, "PBE0": 2.059, "ωB97M-V": 2.818, "Hartree–Fock": 5.708, "ZBL": 16.29, "Kr–C": 6.846, "Molière": 7.498}, {"distance_Å": 2.0, "r²SCAN": -2.397, "LDA": -3.535, "PBE0": -1.713, "ωB97M-V": -0.984, "Hartree–Fock": 1.877, "ZBL": 8.946, "Kr–C": 2.993, "Molière": 3.097}, {"distance_Å": 2.2, "r²SCAN": -3.784, "LDA": -4.793, "PBE0": -3.099, "ωB97M-V": -2.43, "Hartree–Fock": 0.3, "ZBL": 5.058, "Kr–C": 1.322, "Molière": 1.292}], "closest_approach": {"about": "The turning point of a head-on collision with that energy in the centre-of-mass frame, by interpolating each method's energies.", "values": [{"energy_eV": 1, "distance_Å": {"r²SCAN": 1.815, "LDA": 1.77, "PBE0": 1.84, "ωB97M-V": 1.873, "Hartree–Fock": 2.08, "ZBL": 2.808, "Kr–C": 2.269, "Molière": 2.259}, "formulas'_errors_in_%_of_r²SCAN's_distance": {"ZBL": 54.7, "Kr–C": 25.0, "Molière": 24.4}, "of_the_methods_but_Hartree–Fock": {"spread_in_%_of_r²SCAN's_distance": 5.7, "against_ZBL": "all stop the atoms closer together"}}, {"energy_eV": 3, "distance_Å": {"r²SCAN": 1.751, "LDA": 1.716, "PBE0": 1.769, "ωB97M-V": 1.794, "Hartree–Fock": 1.924, "ZBL": 2.39, "Kr–C": 1.999, "Molière": 2.007}, "formulas'_errors_in_%_of_r²SCAN's_distance": {"ZBL": 36.5, "Kr–C": 14.2, "Molière": 14.6}, "of_the_methods_but_Hartree–Fock": {"spread_in_%_of_r²SCAN's_distance": 4.4, "against_ZBL": "all stop the atoms closer together"}}, {"energy_eV": 10, "distance_Å": {"r²SCAN": 1.614, "LDA": 1.592, "PBE0": 1.622, "ωB97M-V": 1.634, "Hartree–Fock": 1.687, "ZBL": 1.962, "Kr–C": 1.709, "Molière": 1.735}, "formulas'_errors_in_%_of_r²SCAN's_distance": {"ZBL": 21.6, "Kr–C": 5.9, "Molière": 7.5}, "of_the_methods_but_Hartree–Fock": {"spread_in_%_of_r²SCAN's_distance": 2.6, "against_ZBL": "all stop the atoms closer together"}}, {"energy_eV": 30, "distance_Å": {"r²SCAN": 1.426, "LDA": 1.414, "PBE0": 1.428, "ωB97M-V": 1.433, "Hartree–Fock": 1.455, "ZBL": 1.608, "Kr–C": 1.451, "Molière": 1.492}, "formulas'_errors_in_%_of_r²SCAN's_distance": {"ZBL": 12.8, "Kr–C": 1.8, "Molière": 4.7}, "of_the_methods_but_Hartree–Fock": {"spread_in_%_of_r²SCAN's_distance": 1.3, "against_ZBL": "all stop the atoms closer together"}}, {"energy_eV": 100, "distance_Å": {"r²SCAN": 1.18, "LDA": 1.175, "PBE0": 1.181, "ωB97M-V": 1.182, "Hartree–Fock": 1.19, "ZBL": 1.268, "Kr–C": 1.177, "Molière": 1.232}, "formulas'_errors_in_%_of_r²SCAN's_distance": {"ZBL": 7.4, "Kr–C": -0.3, "Molière": 4.4}, "of_the_methods_but_Hartree–Fock": {"spread_in_%_of_r²SCAN's_distance": 0.6, "against_ZBL": "all stop the atoms closer together"}}, {"energy_eV": 300, "distance_Å": {"r²SCAN": 0.952, "LDA": 0.949, "PBE0": 0.952, "ωB97M-V": 0.953, "Hartree–Fock": 0.955, "ZBL": 0.997, "Kr–C": 0.941, "Molière": 1.003}, "formulas'_errors_in_%_of_r²SCAN's_distance": {"ZBL": 4.8, "Kr–C": -1.2, "Molière": 5.4}, "of_the_methods_but_Hartree–Fock": {"spread_in_%_of_r²SCAN's_distance": 0.3, "against_ZBL": "all stop the atoms closer together"}}, {"energy_eV": 1000, "distance_Å": {"r²SCAN": 0.712, "LDA": 0.711, "PBE0": 0.712, "ωB97M-V": 0.712, "Hartree–Fock": 0.713, "ZBL": 0.74, "Kr–C": 0.704, "Molière": 0.764}, "formulas'_errors_in_%_of_r²SCAN's_distance": {"ZBL": 3.9, "Kr–C": -1.2, "Molière": 7.2}, "of_the_methods_but_Hartree–Fock": {"spread_in_%_of_r²SCAN's_distance": 0.2, "against_ZBL": "all stop the atoms closer together"}}, {"energy_eV": 3000, "distance_Å": {"r²SCAN": 0.521, "LDA": 0.52, "PBE0": 0.521, "ωB97M-V": 0.521, "Hartree–Fock": 0.521, "ZBL": 0.54, "Kr–C": 0.516, "Molière": 0.561}, "formulas'_errors_in_%_of_r²SCAN's_distance": {"ZBL": 3.7, "Kr–C": -0.9, "Molière": 7.7}, "of_the_methods_but_Hartree–Fock": {"spread_in_%_of_r²SCAN's_distance": 0.1, "against_ZBL": "all stop the atoms closer together"}}]}, "momentum_transfer_cross_section": {"about": "The classical scattering integral of 1 − cos θ over the impact area, at that energy in the centre-of-mass frame, by our own quadrature. A calculated curve counts only where it's positive, so the pair's attraction is left out. The nuclear stopping is the energy that the moving atom loses to one at rest, integrated over the impact area, and so is that area times half its loss in a head-on collision. It's for the elements' mean masses, and leaves out electronic stopping.", "values": [{"energy_eV": 100, "area_Å²": {"r²SCAN": 4.97, "LDA": 4.93, "PBE0": 4.98, "ωB97M-V": 4.99, "Hartree–Fock": 5.04, "ZBL": 5.81, "Kr–C": 4.94, "Molière": 5.34}, "formulas'_errors_in_%_of_r²SCAN's_area": {"ZBL": 16.8, "Kr–C": -0.8, "Molière": 7.3}, "nuclear_stopping": {"Sr on Pt": {"energy_in_the_laboratory_eV": 145, "eV_Å²": {"r²SCAN": 308.0, "ZBL": 360.0}}, "Pt on Sr": {"energy_in_the_laboratory_eV": 323, "eV_Å²": {"r²SCAN": 686.0, "ZBL": 802.0}}}}, {"energy_eV": 300, "area_Å²": {"r²SCAN": 3.31, "LDA": 3.29, "PBE0": 3.31, "ωB97M-V": 3.32, "Hartree–Fock": 3.33, "ZBL": 3.66, "Kr–C": 3.23, "Molière": 3.62}, "formulas'_errors_in_%_of_r²SCAN's_area": {"ZBL": 10.5, "Kr–C": -2.4, "Molière": 9.4}, "nuclear_stopping": {"Sr on Pt": {"energy_in_the_laboratory_eV": 435, "eV_Å²": {"r²SCAN": 616.0, "ZBL": 681.0}}, "Pt on Sr": {"energy_in_the_laboratory_eV": 968, "eV_Å²": {"r²SCAN": 1370.0, "ZBL": 1520.0}}}}, {"energy_eV": 1000, "area_Å²": {"r²SCAN": 1.93, "LDA": 1.93, "PBE0": 1.93, "ωB97M-V": 1.93, "Hartree–Fock": 1.94, "ZBL": 2.08, "Kr–C": 1.87, "Molière": 2.18}, "formulas'_errors_in_%_of_r²SCAN's_area": {"ZBL": 7.4, "Kr–C": -3.1, "Molière": 12.9}, "nuclear_stopping": {"Sr on Pt": {"energy_in_the_laboratory_eV": 1449, "eV_Å²": {"r²SCAN": 1200.0, "ZBL": 1290.0}}, "Pt on Sr": {"energy_in_the_laboratory_eV": 3226, "eV_Å²": {"r²SCAN": 2670.0, "ZBL": 2870.0}}}}, {"energy_eV": 3000, "area_Å²": {"r²SCAN": 1.07, "LDA": 1.06, "PBE0": 1.07, "ωB97M-V": 1.07, "Hartree–Fock": 1.07, "ZBL": 1.15, "Kr–C": 1.05, "Molière": 1.24}, "formulas'_errors_in_%_of_r²SCAN's_area": {"ZBL": 7.7, "Kr–C": -1.9, "Molière": 16.4}, "nuclear_stopping": {"Sr on Pt": {"energy_in_the_laboratory_eV": 4347, "eV_Å²": {"r²SCAN": 1980.0, "ZBL": 2140.0}}, "Pt on Sr": {"energy_in_the_laboratory_eV": 9679, "eV_Å²": {"r²SCAN": 4410.0, "ZBL": 4760.0}}}}]}, "electronic_states": {"about": "In r²SCAN. The screening is the energy as a share of the bare nuclei's repulsion. The spin is the excess of electrons with one spin over those with the other, or 2S. Where S² is well over S(S + 1), the determinant mixes several spin states, and its spin needn't be the true ground state's. Other methods' spins are given where their lowest configuration's differs. A dipole is positive if the second atom's end is. The next configuration's energy is over the lowest's, and is given only where one that was run lies within 1 eV. It has to differ in its numbers of σ, π, δ or φ electrons, or of doubly filled orbitals.", "values": [{"distance_Å": 0.35, "screening": 0.0823, "electrons": "40 σ, 48 π, 22 δ, 6 φ", "spin": 4, "S²": 6.02, "highest_filled_level_eV": -4.53, "dipole_D": -2.31, "next_configuration_eV": 0.77, "starts_tried": 30}, {"distance_Å": 0.4, "screening": 0.0648, "electrons": "41 σ, 48 π, 22 δ, 5 φ", "spin": 4, "S²": 6.01, "highest_filled_level_eV": -1.91, "dipole_D": -2.62, "next_configuration_eV": 0.39, "starts_tried": 33}, {"distance_Å": 0.45, "screening": 0.0513, "electrons": "42 σ, 48 π, 22 δ, 4 φ", "spin": 0, "S²": 1.01, "highest_filled_level_eV": -1.66, "dipole_D": -0.91, "spin_in_other_methods": {"LDA": 2, "PBE0": 2, "ωB97M-V": 2, "Hartree–Fock": 2}, "next_configuration_eV": 0.26, "starts_tried": 25}, {"distance_Å": 0.5, "screening": 0.0404, "electrons": "42 σ, 50 π, 20 δ, 4 φ", "spin": 2, "S²": 2.01, "highest_filled_level_eV": -2.77, "dipole_D": -1.03, "next_configuration_eV": 0.37, "starts_tried": 18}, {"distance_Å": 0.6, "screening": 0.0259, "electrons": "43 σ, 49 π, 20 δ, 4 φ", "spin": 2, "S²": 2.01, "highest_filled_level_eV": -2.58, "dipole_D": -2.81, "next_configuration_eV": 0.35, "starts_tried": 18}, {"distance_Å": 0.7, "screening": 0.0175, "electrons": "43 σ, 49 π, 20 δ, 4 φ", "spin": 2, "S²": 2.0, "highest_filled_level_eV": -2.26, "dipole_D": -4.68, "next_configuration_eV": 0.4, "starts_tried": 16}, {"distance_Å": 0.8, "screening": 0.012, "electrons": "44 σ, 48 π, 20 δ, 4 φ", "spin": 0, "S²": 0.01, "highest_filled_level_eV": -2.77, "dipole_D": -4.36, "next_configuration_eV": 0.3, "starts_tried": 16}, {"distance_Å": 0.9, "screening": 0.00818, "electrons": "44 σ, 48 π, 20 δ, 4 φ", "spin": 0, "S²": 0.0, "highest_filled_level_eV": -3.12, "dipole_D": -3.81, "next_configuration_eV": 0.88, "starts_tried": 8}, {"distance_Å": 1.0, "screening": 0.00555, "electrons": "44 σ, 48 π, 20 δ, 4 φ", "spin": 0, "S²": 0.0, "highest_filled_level_eV": -3.24, "dipole_D": -4.14, "starts_tried": 8}, {"distance_Å": 1.1, "screening": 0.00378, "electrons": "44 σ, 48 π, 20 δ, 4 φ", "spin": 0, "S²": 0.0, "highest_filled_level_eV": -3.24, "dipole_D": -4.63, "starts_tried": 8}, {"distance_Å": 1.2, "screening": 0.00256, "electrons": "44 σ, 48 π, 20 δ, 4 φ", "spin": 0, "S²": 0.0, "highest_filled_level_eV": -3.21, "dipole_D": -5.08, "starts_tried": 8}, {"distance_Å": 1.3, "screening": 0.00172, "electrons": "44 σ, 48 π, 20 δ, 4 φ", "spin": 0, "S²": 0.0, "highest_filled_level_eV": -3.18, "dipole_D": -5.41, "starts_tried": 8}, {"distance_Å": 1.4, "screening": 0.00112, "electrons": "44 σ, 48 π, 20 δ, 4 φ", "spin": 0, "S²": 0.0, "highest_filled_level_eV": -3.19, "dipole_D": -5.6, "starts_tried": 8}, {"distance_Å": 1.5, "screening": 0.000705, "electrons": "44 σ, 48 π, 20 δ, 4 φ", "spin": 0, "S²": 0.0, "highest_filled_level_eV": -3.25, "dipole_D": -5.67, "starts_tried": 8}, {"distance_Å": 1.6, "screening": 0.000411, "electrons": "44 σ, 48 π, 20 δ, 4 φ", "spin": 0, "S²": 0.0, "highest_filled_level_eV": -3.35, "dipole_D": -5.71, "starts_tried": 8}, {"distance_Å": 1.8, "screening": 6e-05, "electrons": "44 σ, 48 π, 20 δ, 4 φ", "spin": 0, "S²": 0.0, "highest_filled_level_eV": -3.64, "dipole_D": -5.92, "starts_tried": 8}, {"distance_Å": 2.0, "screening": -0.000112, "electrons": "44 σ, 48 π, 20 δ, 4 φ", "spin": 0, "S²": 0.0, "highest_filled_level_eV": -3.96, "dipole_D": -6.47, "starts_tried": 12}, {"distance_Å": 2.2, "screening": -0.000195, "electrons": "44 σ, 48 π, 20 δ, 4 φ", "spin": 0, "S²": 0.0, "highest_filled_level_eV": -4.17, "dipole_D": -7.24, "starts_tried": 14}]}, "convergence_with_the_basis": [{"distance_Å": 0.5, "r²SCAN_eV": {"double_zeta": 3471.5, "triple_zeta": 3445.6, "quadruple_zeta": 3441.6}, "triple_over_quadruple_in_%": 0.1}, {"distance_Å": 1.0, "r²SCAN_eV": {"double_zeta": 239.0, "triple_zeta": 237.1, "quadruple_zeta": 235.7}, "triple_over_quadruple_in_%": 0.6}, {"distance_Å": 1.4, "r²SCAN_eV": {"double_zeta": 35.01, "triple_zeta": 34.25, "quadruple_zeta": 34.0}, "triple_over_quadruple_in_%": 0.8}, {"distance_Å": 1.8, "r²SCAN_eV": {"double_zeta": 1.49, "triple_zeta": 1.423, "quadruple_zeta": 1.35}, "triple_over_quadruple_in_%": 5.4}], "against_VASP": {"about": "How close VASP's PAW files can come. These are other runs than those above: r²SCAN without spin and with Fermi smearing of 0.3 eV, for the pair and its atoms, so that both codes treat spin and occupations alike. The values are free energies. VASP had its PBE-made files, a cubic box of 11 Å and the stated cutoff. Its error is against PySCF with all electrons, and includes those of its frozen cores, its overlapping spheres, its cutoff and its box, and that of PySCF's basis. The box's reached 3.5% in tests with Cs, at 3 eV. VASP's error is given as a percentage only where the all-electron repulsion is over 3 eV. A null is a run that didn't converge or finish, as VASP's may not where its spheres overlap far.", "values": [{"distance_Å": 1.1, "all_electrons_eV": 146.8, "VASP_eV": {"Sr_sv and Pt at 400 eV": 102.1, "Sr_sv and Pt_pv at 400 eV": 166.9, "Sr_sv_GW and Pt_sv_GW at 900 eV": 164.5}, "error_in_%": {"Sr_sv and Pt at 400 eV": -30.4, "Sr_sv and Pt_pv at 400 eV": 13.7, "Sr_sv_GW and Pt_sv_GW at 900 eV": 12.1}}, {"distance_Å": 1.2, "all_electrons_eV": 91.31, "VASP_eV": {"Sr_sv and Pt at 400 eV": 70.42, "Sr_sv and Pt_pv at 400 eV": 110.9, "Sr_sv_GW and Pt_sv_GW at 900 eV": 104.8}, "error_in_%": {"Sr_sv and Pt at 400 eV": -22.9, "Sr_sv and Pt_pv at 400 eV": 21.5, "Sr_sv_GW and Pt_sv_GW at 900 eV": 14.7}}, {"distance_Å": 1.3, "all_electrons_eV": 56.57, "VASP_eV": {"Sr_sv and Pt at 400 eV": 50.24, "Sr_sv and Pt_pv at 400 eV": 70.89, "Sr_sv_GW and Pt_sv_GW at 900 eV": 64.54}, "error_in_%": {"Sr_sv and Pt at 400 eV": -11.2, "Sr_sv and Pt_pv at 400 eV": 25.3, "Sr_sv_GW and Pt_sv_GW at 900 eV": 14.1}}, {"distance_Å": 1.4, "all_electrons_eV": 34.45, "VASP_eV": {"Sr_sv and Pt at 400 eV": 34.25, "Sr_sv and Pt_pv at 400 eV": 43.44, "Sr_sv_GW and Pt_sv_GW at 900 eV": 38.35}, "error_in_%": {"Sr_sv and Pt at 400 eV": -0.6, "Sr_sv and Pt_pv at 400 eV": 26.1, "Sr_sv_GW and Pt_sv_GW at 900 eV": 11.3}}, {"distance_Å": 1.5, "all_electrons_eV": 20.27, "VASP_eV": {"Sr_sv and Pt at 400 eV": 21.75, "Sr_sv and Pt_pv at 400 eV": 25.44, "Sr_sv_GW and Pt_sv_GW at 900 eV": 21.86}, "error_in_%": {"Sr_sv and Pt at 400 eV": 7.3, "Sr_sv and Pt_pv at 400 eV": 25.5, "Sr_sv_GW and Pt_sv_GW at 900 eV": 7.8}}, {"distance_Å": 1.6, "all_electrons_eV": 11.18, "VASP_eV": {"Sr_sv and Pt at 400 eV": 12.71, "Sr_sv and Pt_pv at 400 eV": 14.04, "Sr_sv_GW and Pt_sv_GW at 900 eV": 11.71}, "error_in_%": {"Sr_sv and Pt at 400 eV": 13.7, "Sr_sv and Pt_pv at 400 eV": 25.6, "Sr_sv_GW and Pt_sv_GW at 900 eV": 4.8}}, {"distance_Å": 1.8, "all_electrons_eV": 1.664, "VASP_eV": {"Sr_sv and Pt at 400 eV": 2.474, "Sr_sv and Pt_pv at 400 eV": 2.596, "Sr_sv_GW and Pt_sv_GW at 900 eV": 1.692}}, {"distance_Å": 2.0, "all_electrons_eV": -2.144, "VASP_eV": {"Sr_sv and Pt at 400 eV": -1.787, "Sr_sv and Pt_pv at 400 eV": -1.809, "Sr_sv_GW and Pt_sv_GW at 900 eV": -2.144}}, {"distance_Å": 2.2, "all_electrons_eV": -3.543, "VASP_eV": {"Sr_sv and Pt at 400 eV": -3.399, "Sr_sv and Pt_pv at 400 eV": -3.428, "Sr_sv_GW and Pt_sv_GW at 900 eV": -3.544}}, {"distance_Å": 2.4, "all_electrons_eV": -3.892, "VASP_eV": {"Sr_sv and Pt at 400 eV": -3.844, "Sr_sv and Pt_pv at 400 eV": -3.859, "Sr_sv_GW and Pt_sv_GW at 900 eV": -3.896}}]}, "notes_on_the_results": {"doubts": ["It has no MP2 or CCSD(T), since these atoms' levels have no common gap under which to freeze their cores and leave few enough electrons."]}, "run_times": ["a free atom's levels in PySCF, in r²SCAN and then Hartree–Fock, to choose its frozen core, 2 runs (1 atoms): 3 to 10 s each on 16 vCPUs (AMD EPYC).", "all-electron runs of a free atom in PySCF: a search of its configurations in r²SCAN, and then LDA, PBE0, ωB97M-V, Hartree–Fock, 2 runs (1 atoms): 34 to 266 s each on 16 vCPUs (AMD EPYC, Intel Xeon).", "all-electron runs of the pair at each distance in PySCF: a search of its configurations in r²SCAN, and then LDA, PBE0, ωB97M-V, Hartree–Fock (2 atoms): 6,647 s on 32 vCPUs (AMD EPYC).", "a search of the pair's configurations, in all-electron Hartree–Fock in PySCF (2 atoms): 2,189 s on 32 vCPUs (Intel Xeon).", "all-electron runs of a free atom in PySCF, from each high-spin filling of its s and d orbitals: r²SCAN, LDA, PBE0, ωB97M-V, Hartree–Fock (1 atoms): 366 s on 16 vCPUs (AMD EPYC).", "all-electron r²SCAN single points without spin in PySCF, of the pair and its atoms (2 atoms): 298 s on 16 vCPUs (AMD EPYC)."]}